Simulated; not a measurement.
{"material": "amorphous Si₈₉Ca₁₁ oxide", "family": "silicate glasses and oxynitrides", "design": {"base": "Si", "second": "Ca", "second_percent": 11, "third": null, "third_percent": 0, "fourth": null, "fourth_percent": 0, "nitrogen": 0}, "nominal_atomic_percent": {"Ca": 3.81, "O": 65.4, "Si": 30.8}, "method": "One cell of this glass, which learned potentials quenched from the melt and DFT then relaxed. One cell's values scatter about the glass's. Springs kept the hot anions from pairing. So fast a quench leaves more disorder than a real glass has, and the composition may really crystallise or unmix. VASP then calculated the cells in r²SCAN+rVV10 at one k-point, without spin. A cell counts as relaxed if no force is over 0.15 eV/Å. A learned potential proposes how the ions follow a strain or a field, and directions in which it slides are pinned. That can leave one cell's modulus a fifth too high. The moduli are Voigt's averages, an upper bound. Neighbours are counted within 1.32 times the cation's usual distance to its three nearest anions, and their means are over the cations. The mean bond length averages each kind of bond's median. The formation energy is from the elements' crystals and molecules, whose runs had their own cutoff and k-meshes, with no correction. The electrons' responses are plain r²SCAN's. The spectrum is of independent electrons on a finer mesh, with the empty bands raised by HSE06's shift. Tauc's line is fitted where α is 30,000 to 200,000 per cm, and no gap is given where it ends well below the cells' lowest transitions. The index is at 633 nm, from ε∞ in a finite field, with that spectrum's dispersion.", "check_against_measurements": {"summary": "Against measurements on dense films and bulk glasses of oxides and oxynitrides, this method's mean error, and its root-mean-square error in a change, were: density 1% low and 5% (45 cases); Young's modulus 18% low and 21% (29 cases); index 1% high and 3% (34 cases); dielectric constant κ 3% low and 37% (76 cases); Tauc gap 13% low and 23% (31 cases, and 1 with no value). Over amorphous materials of all sorts, they were 1% high and 2% for 50 bond lengths, and 1% high and 13% for 53 coordination numbers. No formation energy or thermal conductivity was compared.", "properties": {"density": {"bar": "met", "least_change_taken_as_resolved": "12%"}, "Young's modulus": {"bar": "missed, with an error in a change of 21% (23% among films), against a bar of 11% and 64% for predicting no change", "least_change_taken_as_resolved": "26%"}, "refractive index": {"bar": "missed, with an error in a change of 4.1% among films, against a bar of 3.5% and 19% for predicting no change", "least_change_taken_as_resolved": "7%"}, "dielectric constant κ": {"bar": "missed, with an error in a change of 37% (45% among films), against a bar of 15% and 90% for predicting no change", "least_change_taken_as_resolved": "57%"}, "Tauc gap": {"bar": "missed, with an error in a change of 23%, against a bar of 9% and 39% for predicting no change", "least_change_taken_as_resolved": "26%"}, "mean bond length": {"bar": "missed, with an error in a change of 2.7% among films, against a bar of 2% and 22% for predicting no change", "least_change_taken_as_resolved": "4%"}, "mean coordination number": {"bar": "missed, with an error in a change of 13% (15% among films), against a bar of 10% and 69% for predicting no change", "least_change_taken_as_resolved": "17%"}}}, "atoms_in_the_cell": {"Ca": 4, "O": 66, "Si": 31}, "density_g_per_cm3": 2.461, "youngs_modulus_gpa": 78.207, "mean_coordination": 4.2, "mean_bond_length_angstrom": 1.742, "formation_energy_ev_per_atom": -3.019, "static_dielectric_constant": 5.212, "refractive_index": 1.526, "tauc_gap_ev": 6.953, "bulk_modulus_gpa": 53.384, "shear_modulus_gpa": 31.137, "electronic_dielectric_constant": 2.302, "hse06_gap_between_levels_at_gamma_ev": 5.58, "failures": [], "structure_from_the_learned_potential": {"cubic_cell_side_angstrom": 11.238, "positions_angstrom": {"Ca": [[0.237, 5.784, 9.053], [3.941, 5.502, 7.645], [1.581, 2.625, 9.53], [5.778, 6.711, 10.753]], "O": [[10.325, 1.964, 6.211], [6.539, 4.499, 8.79], [9.145, 9.545, 1.301], [7.917, 3.781, 10.74], [11.232, 3.561, 8.217], [9.286, 8.285, 10.247], [8.927, 7.527, 5.626], [5.137, 1.545, 2.497], [1.318, 0.92, 5.089], [9.604, 9.874, 8.254], [2.582, 8.301, 2.241], [0.543, 9.72, 1.365], [0.945, 2.525, 1.446], [1.052, 7.719, 9.521], [2.664, 8.775, 7.73], [3.227, 1.172, 9.698], [5.464, 4.4, 0.087], [0.237, 7.57, 2.899], [5.76, 2.196, 9.815], [3.897, 6.13, 1.046], [4.32, 10.915, 0.872], [10.056, 5.517, 3.337], [3.817, 7.631, 5.693], [2.955, 3.729, 0.662], [2.82, 9.517, 10.322], [7.588, 9.617, 4.63], [7.318, 8.608, 8.391], [1.144, 9.782, 3.933], [5.389, 9.715, 9.81], [1.795, 5.534, 7.209], [0.743, 4.409, 10.777], [9.475, 7.09, 8.064], [4.697, 1.392, 7.508], [10.5, 1.14, 8.655], [7.999, 7.267, 3.252], [7.188, 7.839, 0.522], [10.319, 0.617, 1.818], [8.658, 2.991, 8.01], [1.182, 5.884, 4.616], [3.155, 10.254, 5.553], [10.798, 2.347, 3.692], [5.073, 7.272, 8.728], [7.495, 0.751, 3.435], [10.551, 5.477, 6.353], [9.785, 3.202, 1.383], [3.716, 3.565, 8.72], [5.42, 10.348, 3.323], [1.163, 5.143, 2.111], [3.01, 0.171, 3.169], [6.551, 3.295, 3.843], [6.507, 3.047, 6.578], [7.318, 2.426, 1.477], [9.545, 6.91, 1.162], [4.435, 2.716, 5.146], [5.124, 9.424, 7.138], [6.354, 7.419, 5.263], [1.063, 3.518, 5.536], [4.883, 5.297, 5.039], [0.907, 10.334, 8.747], [4.458, 4.223, 2.73], [4.607, 8.425, 0.666], [7.982, 5.271, 6.75], [4.759, 7.26, 3.183], [10.411, 10.864, 10.651], [7.92, 4.984, 1.885], [6.061, 0.546, 5.5]], "Si": [[3.925, 7.561, 1.836], [10.188, 2.467, 7.762], [4.439, 0.084, 2.426], [1.113, 8.869, 2.6], [8.287, 3.633, 1.07], [9.225, 6.316, 6.646], [4.216, 4.536, 1.172], [10.41, 10.49, 0.964], [1.357, 4.035, 0.938], [8.875, 6.181, 2.432], [4.25, 9.757, 10.974], [7.462, 3.937, 7.516], [6.647, 10.88, 4.276], [6.652, 1.999, 2.851], [5.063, 3.885, 4.197], [1.822, 9.022, 9.12], [2.157, 10.928, 4.468], [4.297, 2.059, 8.968], [3.659, 9.068, 6.529], [0.274, 2.17, 5.132], [7.729, 8.002, 4.659], [0.374, 6.001, 3.235], [4.924, 6.927, 4.745], [10.658, 10.824, 9.057], [6.395, 3.608, 10.178], [10.763, 2.126, 2.105], [5.696, 8.748, 8.507], [8.712, 8.173, 0.515], [0.879, 5.071, 6.006], [8.891, 8.498, 8.718], [5.43, 1.879, 6.188]]}}, "structure_relaxed_by_dft": {"cubic_cell_side_angstrom": 11.208, "positions_angstrom": {"Ca": [[0.264, 5.772, 9.019], [3.974, 5.445, 7.636], [1.6, 2.574, 9.53], [5.746, 6.7, 10.703]], "O": [[10.289, 1.986, 6.181], [6.506, 4.516, 8.749], [9.102, 9.493, 1.329], [7.907, 3.808, 10.697], [0.023, 3.521, 8.208], [9.209, 8.255, 10.236], [8.933, 7.524, 5.626], [5.112, 1.553, 2.498], [1.306, 0.924, 5.082], [9.622, 9.792, 8.215], [2.601, 8.316, 2.251], [0.532, 9.69, 1.35], [0.939, 2.481, 1.38], [0.948, 7.772, 9.456], [2.624, 8.786, 7.694], [3.264, 1.128, 9.731], [5.455, 4.391, 0.081], [0.256, 7.526, 2.866], [5.791, 2.185, 9.772], [3.88, 6.117, 1.04], [4.311, 10.894, 0.862], [10.035, 5.484, 3.355], [3.795, 7.623, 5.667], [2.971, 3.691, 0.665], [2.815, 9.47, 10.285], [7.58, 9.602, 4.626], [7.305, 8.587, 8.331], [1.116, 9.756, 3.924], [5.388, 9.697, 9.768], [1.829, 5.514, 7.211], [0.793, 4.418, 10.734], [9.426, 7.017, 8.072], [4.669, 1.374, 7.498], [10.369, 1.124, 8.625], [7.988, 7.244, 3.262], [7.147, 7.764, 0.576], [10.268, 0.608, 1.824], [8.63, 3.023, 7.983], [1.205, 5.883, 4.62], [3.149, 10.245, 5.521], [10.797, 2.375, 3.662], [5.051, 7.262, 8.675], [7.478, 0.751, 3.412], [10.544, 5.451, 6.353], [9.757, 3.195, 1.364], [3.712, 3.527, 8.738], [5.395, 10.323, 3.315], [1.177, 5.073, 2.14], [2.978, 0.179, 3.142], [6.542, 3.288, 3.844], [6.46, 3.05, 6.561], [7.277, 2.43, 1.449], [9.524, 6.861, 1.161], [4.402, 2.704, 5.131], [5.103, 9.421, 7.099], [6.346, 7.408, 5.27], [1.091, 3.512, 5.527], [4.876, 5.286, 5.045], [0.926, 10.403, 8.755], [4.456, 4.226, 2.731], [4.604, 8.41, 0.65], [7.95, 5.26, 6.68], [4.771, 7.236, 3.172], [10.33, 10.82, 10.625], [7.883, 4.962, 1.906], [6.043, 0.551, 5.484]], "Si": [[3.929, 7.555, 1.831], [10.148, 2.467, 7.74], [4.415, 0.091, 2.415], [1.109, 8.843, 2.587], [8.26, 3.635, 1.061], [9.211, 6.29, 6.625], [4.215, 4.524, 1.173], [10.354, 10.448, 0.972], [1.374, 4.006, 0.932], [8.856, 6.149, 2.446], [4.242, 9.744, 10.928], [7.427, 3.947, 7.474], [6.63, 10.854, 4.262], [6.632, 2.002, 2.836], [5.051, 3.877, 4.195], [1.792, 9.042, 9.084], [2.134, 10.904, 4.447], [4.31, 2.022, 8.972], [3.635, 9.057, 6.501], [0.278, 2.183, 5.112], [7.724, 7.988, 4.663], [0.385, 5.966, 3.238], [4.918, 6.916, 4.74], [10.607, 10.798, 9.038], [6.387, 3.614, 10.138], [10.735, 2.115, 2.081], [5.686, 8.736, 8.458], [8.667, 8.123, 0.54], [0.908, 5.061, 6.004], [8.868, 8.445, 8.696], [5.394, 1.867, 6.177]]}}, "run_times": ["melt and quench on the learned potential PET-MAD-S 1.6 (with VASP's single points, to correct its pressure), 6 runs (99 to 101 atoms): 4,015 to 10,572 s each on 4 vCPUs (AMD EPYC).", "r²SCAN+rVV10 relaxation in VASP, 6 runs (99 to 101 atoms): 356 to 1,188 s each on 16 vCPUs (AMD EPYC, Intel Xeon).", "r²SCAN response to a field in VASP, 4 runs (99 to 101 atoms): 889 to 4,479 s each on 16 vCPUs (AMD EPYC, Intel Xeon).", "r²SCAN+rVV10 force constants in VASP, 4 runs (99 to 101 atoms): 404 to 680 s each on 16 vCPUs (AMD EPYC, Intel Xeon).", "r²SCAN+rVV10 elastic constants in VASP, 6 runs (99 to 101 atoms): 658 to 1,236 s each on 16 vCPUs (AMD EPYC, Intel Xeon).", "HSE06 levels in VASP, 4 runs (99 to 101 atoms): 158 to 187 s each on 16 vCPUs (AMD EPYC, Intel Xeon).", "r²SCAN optical spectrum in VASP, 4 runs (99 to 101 atoms): 426 to 767 s each on 16 vCPUs (AMD EPYC, Intel Xeon)."]}